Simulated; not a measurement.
{"material": "LaPtGe", "space_group": "I4_1md (109)", "method": "Plane-wave PAW DFT in our DFT code, on a perfect, fully ordered crystal, which may really be disordered, or stable only at another pressure or temperature. The main method, r²SCAN, relaxed it at 0 K within its space group, and searched its primitive cell for a lower electronic or magnetic state. Its Fermi surface is in r²SCAN, PBEsol, LAK (the meta-GGA of Lebeda, Aschebrock and Kümmel), HSE06 and r²SCAN with spin–orbit coupling, all from that structure and any moments, with no further search. Spin–orbit coupling is left out unless it's named. The interpolated bands were cut into sheets at a row of energies, for a thermal mean at 295 K, and Chambers's formula was summed over the electrons' semiclassical orbits on them, without magnetic breakdown. Except in any section on phonons, the scattering isn't calculated. Every state is assumed to have either the same mean free path λ or the same relaxation time, whose size then cancels from the weak-field Hall coefficient. In r²SCAN with spin–orbit coupling the sheets are the program's coarser ones, since the run with the usual ones failed. The Hall tensors for assumed scattering in r²SCAN with spin–orbit coupling, at 295 K, and any bands' parts of them, come instead from further runs, in which our own code summed the weak-field limit of Chambers's formula over the sheets' triangles, with no orbits. Those sheets were cut at the usual accuracy, though in r²SCAN with spin–orbit coupling without the program's optional refinement.", "definitions": "The Hall tensor R is that of E = (R B) × J, and is negative for electrons. Its mean is a third of its trace. The Hall density is 1/|eR|, from that mean, and counts the carriers only for a single round pocket. ρλ is the resistivity times an equal path, and its mean is that of the mean conductivity. The Hall mobility is the size of the mean R over the mean resistivity, so in an anisotropic metal it mixes directions. It's left out where the anisotropy is extreme, or puts it above the mobility for every choice of axes. The ballistic conductance is per area of the named plane. x lies along a, y in the plane of a and b, and z at right angles to both.", "tests": "Our tests, as shares of a Hall tensor's largest component (or of 0.5e-10 m³/C, if that is more), for assumed scattering: in the main method, finer meshes and sheets moved about 4,000 metals' tensors at 0 K by a median 0.3%, about one in 100 by over 10%, and the worst by 56%. Our own sum over the triangles stands in for the orbits where the usual sheets failed, where ρλ differs over tenfold between directions, or where the tensors at 0 and 295 K lie very far apart. In PBEsol, VASP with BoltzTraP2 repeated 131 cells of up to 8 atoms within a median 2.5% for equal paths and 5% for equal times, though a tenth were over about 20% off, and the worst 73%. The finer settings moved the mean transverse magnetoresistance at 100 T nm by a median 0.3% of itself and up to 20%, where it's over 0.001%. HSE06's k-mesh is twice as coarse as the others', and neither it nor the phonons' meshes were tested.", "lab_check": "Our Hall coefficients missed their lab check, which was fixed beforehand for equal paths. In 15 nonmagnetic compounds at room temperature, two of them silicides and none an aluminide, the main method's differed from the measured ones by a median 59%, with one sign wrong, and 5 of 14 elements' signs were wrong too. For equal times the compounds' differed by 57%, with no sign wrong. With the phonons' own scattering they differed by 39%, with no sign wrong, in the 14 that gave a value. Most of the measurements are of films or were read off figures, and three doubtful ones were left out. Other studies of three of our worst misses, which we looked for only afterwards, differ from those used by up to tenfold and lie nearer to ours, so these figures may overstate our errors up to twofold.", "series": ["Crystals in I4_1md with 2 Ge, 2 La and 2 X in the primitive cell: Hall coefficients"], "doubts": ["Some of these results are doubtful; see the notes after them."], "with_the_phonons'_scattering": "Its phonons weren't calculated, so its stability is unchecked too.", "Hall_coefficient_at_295_K_for_assumed_scattering_1e-10_m3_C": {"r²SCAN": {"equal_mean_free_paths": {"field along a": 3.19, "field along c": 0.008, "mean": 2.13}, "equal_relaxation_times": {"field along a": 4.73, "field along c": -0.066, "mean": 3.13}}, "PBEsol": {"equal_mean_free_paths": {"field along a": 3.28, "field along c": -0.302, "mean": 2.09}, "equal_relaxation_times": {"field along a": 4.47, "field along c": -0.367, "mean": 2.86}}, "LAK": {"equal_mean_free_paths": {"field along a": 3.29, "field along c": 0.123, "mean": 2.23}, "equal_relaxation_times": {"field along a": 4.54, "field along c": -0.006, "mean": 3.02}}, "HSE06": {"equal_mean_free_paths": {"field along a": 3.41, "field along c": 0.14, "mean": 2.32}, "equal_relaxation_times": {"field along a": 4.52, "field along c": 0.382, "mean": 3.14}}, "r²SCAN with spin–orbit coupling": {"equal_mean_free_paths": {"field along a": 2.53, "field along c": -0.583, "mean": 1.49}, "equal_relaxation_times": {"field along a": 3.79, "field along c": -1.07, "mean": 2.17}}}, "its_mean_for_equal_paths": {"sign": "All 5 methods with a value have it positive, though they share that assumption.", "range_across_methods_1e-10_m3_C": 0.83, "as_percent_of_their_mean_size": 40.0}, "from_that_mean": {"r²SCAN": {"sign": "as of holes", "Hall_density_1e22_per_cm3": 2.93, "Hall_density_per_atom": 0.676, "Hall_mobility_for_each_nm_of_path_cm2_V_s": 0.96}, "PBEsol": {"sign": "as of holes", "Hall_density_1e22_per_cm3": 2.99, "Hall_density_per_atom": 0.69, "Hall_mobility_for_each_nm_of_path_cm2_V_s": 0.937}, "LAK": {"sign": "as of holes", "Hall_density_1e22_per_cm3": 2.79, "Hall_density_per_atom": 0.645, "Hall_mobility_for_each_nm_of_path_cm2_V_s": 1.0}, "HSE06": {"sign": "as of holes", "Hall_density_1e22_per_cm3": 2.69, "Hall_density_per_atom": 0.621, "Hall_mobility_for_each_nm_of_path_cm2_V_s": 1.06}, "r²SCAN with spin–orbit coupling": {"sign": "as of holes", "Hall_density_1e22_per_cm3": 4.18, "Hall_density_per_atom": 0.965, "Hall_mobility_for_each_nm_of_path_cm2_V_s": 0.663}}, "by_band_in_r²SCAN_for_equal_paths": {"about": "The bands near the Fermi level, upwards in energy, but for those with next to no part. Two that a screw axis sticks together on a face of the zone count as one.", "bands": [{"percent_of_the_conductivity": 5.7, "part_of_the_mean_Hall_coefficient_1e-10_m3_C": 1.2}, {"percent_of_the_conductivity": 54.6, "part_of_the_mean_Hall_coefficient_1e-10_m3_C": 2.33}, {"percent_of_the_conductivity": 39.7, "part_of_the_mean_Hall_coefficient_1e-10_m3_C": -1.41}]}, "magnetoresistance": {"about": "The rise of the resistivity in a field, in % and to no finer than 0.001, for equal paths. It depends only on the field times the path. A mean is over fields and currents along x, y and z. These values have no lab check.", "transverse_mean": {"r²SCAN": {"100 T nm": 1.4, "1000 T nm": 42.0}, "PBEsol": {"100 T nm": 1.4, "1000 T nm": 42.0}, "LAK": {"100 T nm": 1.4, "1000 T nm": 41.0}, "HSE06": {"100 T nm": 1.3, "1000 T nm": 39.0}, "r²SCAN with spin–orbit coupling": {"100 T nm": 1.4, "1000 T nm": 40.0}}, "longitudinal_mean": {"r²SCAN": {"100 T nm": 0.39, "1000 T nm": 10.0}, "PBEsol": {"100 T nm": 0.35, "1000 T nm": 9.3}, "LAK": {"100 T nm": 0.35, "1000 T nm": 9.4}, "HSE06": {"100 T nm": 0.31, "1000 T nm": 8.4}, "r²SCAN with spin–orbit coupling": {"100 T nm": 0.38, "1000 T nm": 9.2}}, "in_r²SCAN_at_100_T_nm": {"field along x": {"current along x": 0.32, "current along y": 0.69, "current along z": 2.4}, "field along y": {"current along x": 0.69, "current along y": 0.32, "current along z": 2.4}, "field along z": {"current along x": 1.0, "current along y": 1.0, "current along z": 0.53}}}, "Fermi_surface": {"r²SCAN": {"rho_lambda_1e-16_ohm_m2": {"along a": 19.9, "along c": 28.9, "mean": 22.2}, "mean_speed_1e5_m_s": 4.18, "ballistic_conductance_1e15_S_m2": {"(001)": 0.257, "(100)": 0.33, "(110)": 0.376, "(101)": 0.332, "(111)": 0.374}}, "PBEsol": {"rho_lambda_1e-16_ohm_m2": {"along a": 20.3, "along c": 27.5, "mean": 22.3}, "mean_speed_1e5_m_s": 3.86, "ballistic_conductance_1e15_S_m2": {"(001)": 0.264, "(100)": 0.328, "(110)": 0.368, "(101)": 0.33, "(111)": 0.366}}, "LAK": {"rho_lambda_1e-16_ohm_m2": {"along a": 19.9, "along c": 28.9, "mean": 22.2}, "mean_speed_1e5_m_s": 4.34, "ballistic_conductance_1e15_S_m2": {"(001)": 0.255, "(100)": 0.328, "(110)": 0.375, "(101)": 0.33, "(111)": 0.373}}, "HSE06": {"rho_lambda_1e-16_ohm_m2": {"along a": 19.8, "along c": 27.6, "mean": 21.9}, "mean_speed_1e5_m_s": 5.14, "ballistic_conductance_1e15_S_m2": {"(001)": 0.262, "(100)": 0.328, "(110)": 0.378, "(101)": 0.332, "(111)": 0.377}}, "r²SCAN with spin–orbit coupling": {"rho_lambda_1e-16_ohm_m2": {"along a": 21.0, "along c": 26.2, "mean": 22.5}, "mean_speed_1e5_m_s": 4.05, "ballistic_conductance_1e15_S_m2": {"(001)": 0.269, "(100)": 0.32, "(110)": 0.355, "(101)": 0.325, "(111)": 0.355}}}, "at_0_K": {"Hall_coefficient_1e-10_m3_C": {"r²SCAN": {"equal_mean_free_paths": {"field along a": 2.65, "field along c": 0.103, "mean": 1.8}, "equal_relaxation_times": {"field along a": 4.89, "field along c": 0.103, "mean": 3.3}}}, "largest_change_of_a_component_with_finer_meshes_and_sheets_in_r²SCAN": {"equal_mean_free_paths": {"1e-10_m3_C": 0.021, "percent_of_the_largest_component": 0.8}, "equal_relaxation_times": {"1e-10_m3_C": 0.014, "percent_of_the_largest_component": 0.3}}}, "copper_calculated_likewise": {"Hall_coefficient_at_295_K_1e-10_m3_C": {"with_the_phonons'_scattering": {"r²SCAN": -0.399, "PBEsol": -0.389, "RPBE": -0.477}, "equal_mean_free_paths": {"r²SCAN": -0.357, "PBEsol": -0.358, "LAK": -0.35, "HSE06": -0.375}, "equal_relaxation_times": {"r²SCAN": -0.452, "PBEsol": -0.453, "LAK": -0.444, "HSE06": -0.472}}, "transverse_magnetoresistance_at_100_T_nm_percent": {"r²SCAN": 0.027, "PBEsol": 0.027, "LAK": 0.027, "HSE06": 0.028}}, "structure_in_r²SCAN": {"conventional_cell": {"lengths_A": [4.2909, 4.2909, 15.0365], "angles_deg": [90.0, 90.0, 90.0]}, "primitive_vectors_A": [[-2.1454, 2.1454, 7.5182], [2.1454, -2.1454, 7.5182], [2.1454, 2.1454, -7.5182]], "fractional_sites": [["La", 0.0001, 0.0001, 0.0], ["La", 0.7501, 0.2501, 0.5], ["Pt", 0.4145, 0.4145, 0.0], ["Pt", 0.1645, 0.6645, 0.5], ["Ge", 0.5808, 0.5808, 0.0], ["Ge", 0.3308, 0.8308, 0.5]]}, "notes_on_the_results": {"doubts": ["In HSE06 the program warned of a possible lower state, with a gap or unpaired spins, though true metals can get that warning too. None was searched for."]}, "run_times": ["relaxation of the crystal in our DFT code, with no result as it ran out of memory: 518 s on 32 vCPUs (AMD EPYC).", "r²SCAN relaxation of the crystal, with a search for lower electronic states, in our DFT code (6 atoms): 2,450 s on 60 vCPUs (Intel Xeon).", "r²SCAN Fermi sheets at 295 K, with their orbits in a magnetic field, in our DFT code (6 atoms): 105 s on 16 vCPUs (AMD EPYC).", "r²SCAN Fermi sheets at 0 K, with their orbits in a magnetic field, in our DFT code, 2 runs (6 atoms): 40 to 199 s each on 16 vCPUs (AMD EPYC).", "PBEsol Fermi sheets at 295 K, with their orbits in a magnetic field, in our DFT code (6 atoms): 123 s on 16 vCPUs (AMD EPYC).", "LAK Fermi sheets at 295 K, with their orbits in a magnetic field, in our DFT code (6 atoms): 205 s on 16 vCPUs (Intel Xeon).", "HSE06 Fermi sheets at 295 K, with their orbits in a magnetic field, in our DFT code (6 atoms): 362 s on 16 vCPUs (Intel Xeon).", "r²SCAN with spin–orbit coupling Fermi sheets at 295 K, with their orbits in a magnetic field, in our DFT code, in which at least one calculation stopped for want of memory: 481 s on 16 vCPUs (Intel Xeon).", "r²SCAN with spin–orbit coupling Fermi sheets at 295 K, with their orbits in a magnetic field, in our DFT code (6 atoms): 173 s on 16 vCPUs (Intel Xeon).", "r²SCAN with spin–orbit coupling Fermi sheets at 295 K, for the sum over their triangles, in our DFT code (6 atoms): 325 s on 16 vCPUs (Intel Xeon)."]}